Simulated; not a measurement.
{"formula": "VFe8", "space_group": "I4/mmm", "property": "magnetic moments under pressure", "method": {"name": "r²SCAN, from cells of slightly less and more volume with the shape and atoms relaxed, at 0 K", "program": "dft", "known_error": "In our tests of r²SCAN on three strongly magnetic metals, the net moment's fall with pressure was within 12% of the measured one in two of them, but three times too small in YFe₂, and in 29 crystals whose d ln m/d ln V was 1 or more, another meta-GGA found no magnetic order in half, and typically differed by a factor of two in the rest."}, "notes": ["The remaining notes are on the crystal's structure and ground state.", "r²SCAN puts the magnetic metals Cr, Fe and Co too low in energy beside many of their compounds, so one that has been made can seem unstable, most of all where that element is among its competing phases.", "r²SCAN can give a metal moments that are too large, or that the real one lacks, and can choose the wrong order."], "values": {"log_moment_slope_with_log_volume": 0.9, "hydrostatic_bulk_modulus_GPa": 160}, "structure": {"cell": {"a": 8.524, "c": 2.918}, "sites": [["V", "2a", 0, 0, 0], ["Fe", "8h", 0.3322, 0.3322, 0], ["Fe", "8i", 0.3348, 0, 0]], "relaxed_in": "r²SCAN", "starting_structure": "a calculated one from the Open Quantum Materials Database"}, "ground_state": {"method": "r²SCAN", "program": "dft", "energy_above_hull_meV_per_atom": 11, "magnetic_order": "ferrimagnetic"}, "notes_on_the_results": {"notes": ["With 2% less and more volume (steps of 0.02 in ln V), and the shape and atoms relaxed, in the same magnetic order, the pressure changes by +3.41 and −3.00 GPa, which is a bulk modulus of 160 GPa. Each 1% of volume changes a by 0.31% and c by 0.37%.", "The integral of the spin density's size, which is 2.73 μB per atom, changes by −1.76% when squeezed and by +1.83% when stretched, so d ln m/d ln V is 0.90. The net moment changes by −0.206 and +0.243 μB per formula unit."]}, "run_times": {"this_property": ["r²SCAN relaxation in a fixed cell, 7 runs (9 atoms, 768 k-points, spin-polarised): from 6 s (1 step) to 26 s (3 steps) on 16 vCPUs, summing to 1.8 min."]}}